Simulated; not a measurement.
{"formula": "La3As2O7Cl", "space_group": "P4_2/mnm", "property": "lattice thermal conductivity", "of": {"temperature_K": 300}, "method": {"name": "harmonic phonons by finite displacements in r²SCAN", "program": "Our DFT code for the forces and phonopy 4.13 for the interpolation, with our own scripts for the force constants and sums", "known_error": "In our tests of r²SCAN, 11 of 136 crystals with a measured structure had an imaginary mode, and in 7 crystals whose lowest mode was at 20i to 73i cm⁻¹, VASP's lay within 9 cm⁻¹ of it."}, "notes": ["The remaining notes are on the crystal's structure and ground state.", "The gap in r²SCAN is typically 20 to 30% too narrow, by our tests."], "caution": "Some of these results are doubtful; see the notes after them.", "structure": {"cell": {"a": 13.055, "c": 5.583}, "sites": [["La", "4f", 0.2326, 0.2326, 0], ["La", "8i", 0.051, 0.6369, 0], ["As", "8i", 0.2894, 0.5213, 0], ["O", "4d", 0, 0.5, 0.25], ["O", "8i", 0.2079, 0.4142, 0], ["O", "16k", 0.0862, 0.2769, 0.2633], ["Cl", "4g", 0.1674, 0.8326, 0]], "relaxed_in": "r²SCAN", "starting_structure": "a calculated one from the Materials Project"}, "values": {"conductivity_W_per_m_K": null}, "ground_state": {"method": "r²SCAN", "program": "our DFT code", "energy_above_hull_meV_per_atom": 0, "magnetic_order": "none"}, "notes_on_the_results": {"notes": ["No conductivity was calculated, since the Boltzmann equation needs every phonon to be real.", "There are imaginary modes at 3 of the 6 wavevectors that were calculated. The lowest calculated mode is 47i cm⁻¹ at Γ. It has 38% of its kinetic energy on La, 36% on O and 19% on Cl, and moves the atoms mostly along c. O moves furthest. So the crystal would distort at 0 K, unless zero-point motion prevents it. Heat can make such a structure stable, which harmonic phonons can't show."]}, "run_times": {"this_property": ["Our DFT code, r²SCAN single point (52 atoms, 16 k-points): 83 s on 4 vCPUs (Intel Xeon).", "Our DFT code, r²SCAN single point, 102 runs: from 28 s (52 atoms, 16 k-points) to 4.7 min (104 atoms, 8 k-points) on 16 vCPUs, summing to 2.3 h.", "Our DFT code, r²SCAN DFPT permittivity and Born charges with their ground state (52 atoms, 12 k-points, further k-points of its own for the field's response): 1.8 min on 16 vCPUs (Intel Xeon).", "phonopy, phonon spectrum and thermal properties from given force constants (52 atoms): 11 s on 4 vCPUs (Intel Xeon).", "phonopy, phonon density of states from given force constants (52 atoms): 3 s on 4 vCPUs (Intel Xeon).", "Together these used 37 vCPU-hours."]}}